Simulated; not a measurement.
{"step": "Si–Si + NH₃ → Si–NH₂ + H–Si", "site": "one of the stack's own Si–Si bonds", "place": "0.2 Å into the amorphous SiO₂ from interface 2, Si(001) under SiO₂", "stack": "SiO₂ on Si(001)", "series": ["the reactions of one bond (at Si6–Si144, one of the stack's own Si–Si bonds) in a stack of SiO₂ on Si(001), by the reagent"], "model": "The clean cell has 258 atoms and is 12.2 × 12.2 Å in the plane. It repeats 18 Å of Si and 12 Å of amorphous SiO₂, with no vacuum. In the plane the Si has r²SCAN's lattice constant (a = 5.444 Å). The film is one small, fully bonded network of about 2.3 g/cm³, which stands in for the glass. The channel's atoms with one, two and three bonds to O number 2, 6 and 2 at interface 1, and 4, 5 and 2 at interface 2. The cell is one of 48 networks that were annealed by switching bonds under a model of springs, with six H atoms on chosen sorts of site. The learned potential PET-MAD relaxed the lowest, and r²SCAN chose among eight for a low energy, a clean gap, a small field in the channel and a usual density. The cell was aged until 47 anneals and pushes with PET-MAD proposed nothing that r²SCAN put 0.01 eV lower. r²SCAN then relaxed its atoms and its period. A real interface has many local structures, and this is only one.", "method": "Plane-wave PAW DFT in our DFT code, with waves that fade out about a cutoff of 510 eV and end at 561, the one k-point (¼, ¼, ¼) and 0.01 eV of Gaussian smearing. A model of springs sketched routes for this step, with its possible partners and the sides from which they meet. PET-MAD and another learned potential followed those, and proposed 7 routes. The meta-GGA r²SCAN took a single point at each one's top, and relaxed the ends of each, with all atoms free in a fixed lattice. It ran a climbing-image nudged elastic band of five inner images on 2 of them, and the one with about the lowest top is given, with a preference for the named bonds and for low ends. The values in the screened hybrid HSE06, the double range-separated hybrid HISS, r²SCAN+rVV10 and the GGA RPBE are single points on r²SCAN's structures. The periodic images of each stage's fitted dipole are removed by this study's own model of layered dielectrics. Every functional's start, top and end were solved with a search for lower electronic states. This is one step at one site of one model, and another mechanism can be lower. The energies have no vibrations, tunnelling or temperature.", "known_errors": "Against 10 measured activation energies of H₂'s reaction with dangling bonds and of the H's loss, with zero-point terms, HSE06 was 0.35 eV off on average (16% of their size). That missed our marks, but beat predicting no change between like cases. The others' mean misses were: HISS 0.36 eV (17%), r²SCAN 0.39 eV (18%). At the Si and Ge of a channel, its barriers counted from H₂ in the gas were on average 0.33 eV too low (21%), and its energies to free an H atom 0.48 eV too high (18%). Some of the measured barriers count from H₂ dissolved in the oxide, which could move that first error by 0.1 eV (6%) either way. Those are all in Si, SiGe, SiC or SiO₂, and no other material's, passivant's or step's energy was checked. In 162 cases drawn at random, a wider search from another seed found a top over 0.1 eV lower in r²SCAN for 11, by up to 1.05 eV (65% of its barrier). In 124 cases, VASP's r²SCAN barrier on the same structures differed by 0.01 eV on average (0.9%).", "notes": ["In r²SCAN the step between the relaxed ends differs from its name, as Si161–N259 also breaks and Si144–H262 also forms.", "HSE06 gave no path of its own. Its end relaxed to quite another structure. The hybrids' values are single points on r²SCAN's path."], "conventions": "The reaction energy is the end's less the start's. Each is this route's own local minimum, with the reactants or the products side by side, and their lowest form can lie well under it. Atoms keep their numbers in the clean stack, but for added ones and the site's own H, which follow those, and z runs across the layers. Each near atom is given in one periodic image, so a bond may cross the cell's edge. An IAO charge is an atom's charge in our DFT code's intrinsic atomic orbitals.", "bonds_in_r²SCAN": {"broken": ["Si6–Si144", "Si161–N259", "N259–H262"], "formed": ["Si6–H262", "Si144–N259", "Si144–H262"]}, "barrier_eV": {"HSE06": 3.09, "HISS": 3.32, "r²SCAN": 2.92, "r²SCAN+rVV10": 2.91, "RPBE": 2.93}, "reverse_barrier_eV": {"HSE06": 0.88, "HISS": 1.09, "r²SCAN": 0.82, "r²SCAN+rVV10": 0.8, "RPBE": 0.69}, "reaction_energy_eV": {"HSE06": 2.21, "HISS": 2.23, "r²SCAN": 2.1, "r²SCAN+rVV10": 2.11, "RPBE": 2.24}, "eV over the neutral site alone and NH₃ in the gas": {"start": {"HSE06": -0.02, "HISS": -0.08, "r²SCAN": -0.19, "r²SCAN+rVV10": -0.43, "RPBE": 0.51}, "top": {"HSE06": 3.07, "HISS": 3.24, "r²SCAN": 2.74, "r²SCAN+rVV10": 2.48, "RPBE": 3.44}, "end": {"HSE06": 2.19, "HISS": 2.15, "r²SCAN": 1.92, "r²SCAN+rVV10": 1.68, "RPBE": 2.75}}, "agreement_of_the_functionals": {"spread_of_the_barrier": "0.41 eV, or 13% of HSE06's barrier", "all_give_the_reaction_energy_one_sign": true}, "paths": {"r²SCAN": {"distance_along_it_angstrom": [0.0, 1.93, 3.21, 5.06, 8.16, 10.47, 12.42], "uncorrected_energy_eV": [0.0, 0.2, 0.2, 0.37, 0.95, 2.93, 2.1], "lengths_angstrom": {"Si6–Si144": [2.34, 2.34, 2.35, 2.35, 2.35, 2.7, 3.16], "Si6–H262": [4.85, 5.0, 4.77, 5.25, 3.44, 1.81, 1.52], "Si144–N259": [3.88, 4.05, 4.43, 4.07, 3.24, 2.67, 1.78], "Si144–H262": [3.85, 3.96, 3.59, 4.03, 2.61, 1.66, 1.7], "Si161–N259": [2.04, 3.0, 3.57, 3.4, 3.28, 3.23, 3.32], "N259–H262": [1.01, 1.01, 1.01, 1.01, 1.01, 1.67, 2.41]}}}, "hydrogen's_vibrations_in_r²SCAN": {"moving_atoms_with_all_others_held": ["H262"], "harmonic_modes_per_cm": {"start": [1006, 1204, 3419], "top": ["807i", 1024, 1546], "end": [704, 758, 2196]}, "zero_point_energy_to_add_eV": {"barrier": {"H": -0.19, "D": -0.134}, "reverse_barrier": {"H": -0.067, "D": -0.048}, "reaction_energy": {"H": -0.122, "D": -0.086}}}, "rates": {"about": "Estimates as (kT/h) exp(−barrier/kT), with any zero-point term above, and with no entropy or tunnelling. They are for atoms that already lie as at that end, so the supply of a reactant isn't in them. A barrier under 0.15 eV has none, nor has a path with no top between its ends, or an end that is held or that lies over a dip. The isotope ratio is from the harmonic partition functions of the modes above. An error of 0.1 eV is a factor of 18 at 125 °C, and of 6 at 400 °C.", "forward at 125 °C": {"log10_per_second": {"HSE06": -23.8, "HISS": -26.7, "r²SCAN": -21.6, "r²SCAN+rVV10": -21.5, "RPBE": -21.8}, "spread_in_decades": 5.2, "rate_over_that_with_D_for_every_moving_H": 5.1}, "forward at 400 °C": {"log10_per_second": {"HSE06": -8.6, "HISS": -10.3, "r²SCAN": -7.3, "r²SCAN+rVV10": -7.2, "RPBE": -7.4}, "spread_in_decades": 3.1, "rate_over_that_with_D_for_every_moving_H": 2.7}, "reverse at 125 °C": {"log10_per_second": {"HSE06": 2.6, "HISS": 0.0, "r²SCAN": 3.4, "r²SCAN+rVV10": 3.6, "RPBE": 5.0}, "spread_in_decades": 5.0, "rate_over_that_with_D_for_every_moving_H": 2.0}, "reverse at 400 °C": {"log10_per_second": {"HSE06": 7.1, "HISS": 5.5, "r²SCAN": 7.5, "r²SCAN+rVV10": 7.7, "RPBE": 8.5}, "spread_in_decades": 3.0, "rate_over_that_with_D_for_every_moving_H": 1.7}}, "electrons_in_HSE06": {"gap of Si, eV": 1.13, "start": {"iao_charges": {"N259": -0.73, "H260": 0.33, "H261": 0.32, "H262": 0.32, "Si6": 0.48, "Si144": 1.44}}, "top": {"iao_charges": {"N259": -0.85, "H260": 0.29, "H261": 0.3, "H262": 0.05, "Si6": 0.61, "Si144": 1.56}}, "end": {"iao_charges": {"N259": -0.93, "H260": 0.29, "H261": 0.3, "H262": -0.2, "Si6": 0.8, "Si144": 1.67}}}, "ends_in_r²SCAN": {"start": [{"atom": "N259", "bonds_angstrom": {"H262": 1.014, "H260": 1.015, "H261": 1.016, "Si161": 2.037}, "bond_angles_degrees": [107.2, 107.4, 108.3, 109.9, 111.5, 112.5]}, {"atom": "H260", "bonds_angstrom": {"N259": 1.015}}, {"atom": "H261", "bonds_angstrom": {"N259": 1.016}}, {"atom": "H262", "bonds_angstrom": {"N259": 1.014}}, {"atom": "Si6", "bonds_angstrom": {"O185": 1.682, "Si144": 2.342, "Si18": 2.344, "Si16": 2.348}, "bond_angles_degrees": [106.6, 107.4, 108.2, 108.6, 111.4, 114.5]}, {"atom": "Si144", "bonds_angstrom": {"O206": 1.61, "O209": 1.635, "O184": 1.649, "Si6": 2.342}, "bond_angles_degrees": [105.2, 108.8, 109.1, 109.4, 110.0, 114.3]}], "end": [{"atom": "N259", "bonds_angstrom": {"H260": 1.01, "H261": 1.011, "Si144": 1.776}, "bond_angles_degrees": [106.5, 108.9, 113.9]}, {"atom": "H260", "bonds_angstrom": {"N259": 1.01}}, {"atom": "H261", "bonds_angstrom": {"N259": 1.011}}, {"atom": "H262", "bonds_angstrom": {"Si6": 1.516, "Si144": 1.7}, "bond_angles_degrees": [158.9]}, {"atom": "Si6", "bonds_angstrom": {"H262": 1.516, "O185": 1.65, "Si18": 2.333, "Si16": 2.345}, "bond_angles_degrees": [100.2, 101.7, 111.8, 111.9, 114.6, 115.2]}, {"atom": "Si144", "bonds_angstrom": {"O184": 1.67, "O206": 1.671, "H262": 1.7, "O209": 1.705, "N259": 1.776}}]}, "near_atoms_in_r²SCAN_angstrom": {"start": {"H262": [1.47, -2.22, -1.62], "Si144": [0.26, 1.33, -0.74], "N259": [1.36, -1.91, -2.57], "Si6": [-1.3, 0.84, 0.94], "H260": [2.13, -1.27, -2.77], "H261": [1.47, -2.71, -3.18], "O206": [0.27, 0.13, -1.81], "O184": [1.79, 1.57, -0.2], "Si18": [-0.35, -0.81, 2.31], "O185": [-2.78, 0.28, 0.38], "Si9": [0.78, -2.5, 1.19], "O209": [-0.29, 2.7, -1.45], "Si161": [-0.44, -0.98, -2.82], "O187": [-1.1, -2.43, -2.36], "O188": [0.08, -3.08, -0.2], "O250": [-1.96, -0.25, -2.86], "Si10": [2.97, 1.91, 0.91], "Si174": [-1.21, -3.43, -1.12], "Si16": [-1.55, 2.8, 2.21], "Si11": [3.34, 0.08, 2.25], "Si1": [3.15, -1.89, 1.02], "H137": [3.57, -1.67, -0.39], "Si5": [-4.26, -0.25, 0.91], "Si170": [-0.35, 3.36, -2.92], "O248": [-0.05, -0.85, -4.41], "O179": [1.18, 3.45, -3.42], "O218": [3.48, 2.18, -2.91], "O190": [5.22, 0.25, -2.04], "O244": [1.66, -3.42, -4.94], "O214": [3.65, -1.61, -4.86], "O228": [0.66, -5.35, -3.61], "Si146": [2.59, -2.41, -5.81], "Si175": [1.42, -5.02, -4.98]}, "top, those over 0.1 Å from the start": {"H262": [0.0, 0.0, 0.0], "Si144": [0.41, 1.29, -0.96], "N259": [1.12, -1.2, -0.33], "Si6": [-1.29, 0.7, 1.06], "H260": [1.98, -0.68, -0.3], "H261": [1.05, -1.59, -1.26], "O206": [0.26, 0.35, -2.28], "O184": [1.9, 1.57, -0.36], "Si18": [-0.27, -0.95, 2.38], "Si9": [0.91, -2.46, 0.98], "O209": [-0.38, 2.65, -1.37], "Si161": [-0.75, -0.76, -2.94], "O187": [-0.79, -2.2, -2.19], "O188": [-0.04, -3.44, -0.05], "O250": [-2.27, -0.25, -2.82], "Si16": [-1.47, 2.79, 2.15], "Si1": [3.37, -2.01, 1.17], "H137": [3.87, -1.77, -0.21], "Si170": [-0.43, 3.36, -2.85], "O248": [-0.24, -0.92, -4.45], "O179": [1.11, 3.44, -3.31], "O190": [5.07, 0.27, -1.91], "O244": [1.61, -3.44, -4.83], "O228": [0.65, -5.56, -3.69], "Si146": [2.51, -2.44, -5.72]}, "end, those over 0.1 Å from the start": {"H262": [-0.57, 0.8, -0.17], "Si144": [0.79, 1.08, -1.15], "N259": [1.43, -0.47, -0.58], "Si6": [-1.42, 0.74, 1.08], "H260": [2.44, -0.42, -0.53], "H261": [1.22, -1.25, -1.19], "O206": [0.22, 0.36, -2.54], "O184": [2.06, 1.88, -0.42], "O185": [-2.85, 0.24, 0.43], "Si9": [0.9, -2.5, 1.2], "O209": [-0.08, 2.52, -1.45], "Si161": [-0.77, -0.8, -3.05], "O187": [-0.74, -2.23, -2.27], "O188": [0.21, -3.17, -0.14], "O250": [-2.3, -0.35, -2.8], "Si10": [3.11, 1.99, 0.83], "Si174": [-1.04, -3.35, -1.15], "Si1": [3.27, -1.96, 1.14], "H137": [3.73, -1.87, -0.27], "Si5": [-4.35, -0.29, 0.95], "Si170": [-0.34, 3.3, -2.84], "O248": [-0.39, -0.97, -4.6], "O179": [1.13, 3.5, -3.5], "O218": [3.38, 2.16, -2.95], "O190": [5.0, 0.24, -1.89], "O244": [1.6, -3.44, -4.82], "O214": [3.52, -1.57, -4.81], "O228": [0.64, -5.57, -3.68], "Si146": [2.49, -2.43, -5.72]}}, "other_routes_in_r²SCAN": ["Its top lies 0.10 eV over the given one's, and in it Si144–N259 also forms and Si6–N259 doesn't change as named."], "run_times": ["r²SCAN relaxation in our DFT code (258 atoms): 66 s on 16 vCPUs (AMD EPYC).", "r²SCAN single point with a search for lower states in our DFT code, 4 runs (258 to 262 atoms): 102 to 119 s each on 16 vCPUs (AMD EPYC).", "sketches of the reaction's routes from a model of springs: 3 s on 2 vCPUs (AMD EPYC).", "searches for saddles and their ends with a learned potential, and not DFT (262 atoms): 83 s on one shared H100.", "r²SCAN single point in our DFT code, 7 runs (262 atoms): 30 to 36 s each on 16 vCPUs (AMD EPYC).", "r²SCAN relaxation of a reaction's end in our DFT code, 14 runs (262 atoms): 69 to 195 s each on 16 vCPUs (AMD EPYC).", "search of the reaction's routes with the learned potential PET-MAD (262 atoms): 1,309 s on 16 vCPUs (AMD EPYC).", "r²SCAN elastic band in our DFT code, 2 runs (262 atoms): 712 to 918 s each on 16 vCPUs (AMD EPYC).", "HSE06 relaxation in our DFT code (258 atoms): 20 s on one H100.", "HSE06 single point with a search for lower states in our DFT code, 5 runs (258 to 262 atoms): 34 to 42 s each on one H200.", "HSE06 relaxation of a reaction's end in our DFT code (262 atoms): 264 s on 16 vCPUs (AMD EPYC).", "HSE06 relaxation of a reaction's end in our DFT code (262 atoms): 31 s on one H200.", "HISS single point with a search for lower states in our DFT code, 4 runs (258 to 262 atoms): 47 to 66 s each on one H200.", "RPBE single point with a search for lower states in our DFT code, 4 runs (258 to 262 atoms): 65 to 77 s each on 16 vCPUs (AMD EPYC).", "r²SCAN+rVV10 single point with a search for lower states in our DFT code, 4 runs (258 to 262 atoms): 94 to 105 s each on 16 vCPUs (AMD EPYC).", "r²SCAN displacements of hydrogen in our DFT code, 3 runs (262 atoms): 130 to 138 s each on 16 vCPUs (AMD EPYC)."]}